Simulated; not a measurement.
{"formula": "Tl2Zn3RuF12", "space_group": "R-3m", "property": "Bader charges", "method": {"name": "r²SCAN, with Bader's analysis of the density", "program": "our DFT code", "known_error": "In our tests on over 100 crystals, our DFT code's and VASP's mean charges of an element differed by 0.01 e in the median, and by about 0.3 e at most, in perchlorates, where our DFT code's match a calculation with all the electrons."}, "notes": ["Sites are numbered by element in the order of the structure's list, and are given only where an element's atoms differ by 0.05 e or more.", "A Bader charge is not an oxidation state: in a salt it's usually smaller, and in an alloy it also counts how the atoms share the space.", "Our own script averages the atoms' charges, and gives any maximum of the density on a bond between two like atoms of a non-metal or metalloid to those atoms.", "The values leave out spin–orbit coupling.", "The remaining notes are on the crystal's structure and ground state.", "The magnetic orders were compared without spin–orbit coupling, which is strong on Ru, and can change which is lowest.", "r²SCAN can choose the wrong magnetic order, or give one to a crystal that really has none."], "caution": "The crystal's structure or ground state is in some doubt; see the notes after the results.", "values": {"mean_charges_e": {"Tl": 0.91, "Zn": 1.53, "Ru": 2.21, "F": -0.72}, "charges_of_unlike_sites_e": {"F1": -0.66, "F2": -0.77}, "mean_basin_volumes_Å3": {"Tl": 34.2, "Zn": 8.6, "Ru": 10.6, "F": 14.6}}, "structure": {"cell": {"a": 7.241, "c": 18.7}, "sites": [["Tl", "6c", 0, 0, 0.4054], ["Zn", "9d", 0.5, 0, 0.5], ["Ru", "3a", 0, 0, 0], ["F", "18h", 0.1289, 0.8711, 0.9442], ["F", "18h", 0.135, 0.865, 0.1896]], "relaxed_in": "r²SCAN", "starting_structure": "a calculated one from the Alexandria database"}, "ground_state": {"method": "r²SCAN", "program": "our DFT code", "energy_above_hull_meV_per_atom": 45, "magnetic_order": "ferromagnetic", "kind_of_order_is_decided_in_this_method": false}, "notes_on_the_results": {"notes": ["The remaining notes are on the crystal's structure and ground state.", "The magnetic order is undecided, since the lowest states are too close to rank with confidence. The spins lie 7.2 Å or more apart and hardly couple, so they would be paramagnetic at all but the lowest temperatures.", "The gap depends on the order: in r²SCAN and on the same k-points, another state, with opposed spins and no net moment, has a gap that is 0.06 eV wider.", "Without a U, the gap in r²SCAN of a compound with moments on an open d shell can be several times too narrow."]}, "run_times": {"this_property": ["Our DFT code, r²SCAN single point with Bader charges (18 atoms, 150 k-points, spin-polarised): 22 s on 16 vCPUs (Intel Xeon)."]}}